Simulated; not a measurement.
{"formula": "SrLaAgTe3", "space_group": "Cmcm", "property": "electric field gradients and quadrupole couplings", "method": {"name": "r²SCAN+rVV10", "program": "dft", "known_error": "In our tests on 74 crystals, 83 quadrupole couplings of various elements lay typically 10% from the measured ones, and within 25% four times in five, though small ones can be far off."}, "notes": ["The gradients are for atoms at rest. Vzz is the tensor's principal value of largest size. A coupling is the size of eQVzz/h, for the isotope's tabulated quadrupole moment Q (Stone, IAEA, INDC(NDS)-0833, 2021). A site's number counts its element's sites in the structure's order.", "Spin–orbit coupling is left out, which can move the gradients at and beside Te. In our tests it moved some heavy elements' by next to nothing, and Bi's in Bi₂Se₃ by over half.", "The remaining notes are on the crystal's structure and ground state.", "r²SCAN+rVV10 puts Cu's and Ag's filled d levels too high, so such a compound's gap is typically 0.6 to 1.1 eV too narrow, and can close.", "With spin–orbit coupling a gap in r²SCAN+rVV10 is usually too narrow, so it needn't be nearer the real one than the gap without."], "structure": {"cell": {"a": 4.508, "b": 14.776, "c": 11.766}, "sites": [["Ag", "4c", 0, 0.4744, 0.25], ["Sr", "4c", 0, 0.7579, 0.25], ["La", "4a", 0, 0, 0], ["Te", "4c", 0, 0.0909, 0.25], ["Te", "8f", 0, 0.3536, 0.0668]], "relaxed_in": "r²SCAN+rVV10", "starting_structure": "a calculated one from the Alexandria database"}, "values": {"sites": {"Ag": {"Vzz_1e21_V_per_m2": 2.13, "asymmetry": 0.64}, "Sr": {"Vzz_1e21_V_per_m2": -2.81, "asymmetry": 0.15, "isotope": "87Sr", "quadrupole_coupling_size_MHz": 20.7, "highest_NQR_line_MHz": 3.44}, "La": {"Vzz_1e21_V_per_m2": 2.03, "asymmetry": 0.26, "Vzz_axis": "at 67° to its shortest bond (to Te)", "isotope": "139La", "quadrupole_coupling_size_MHz": 10.1, "highest_NQR_line_MHz": 2.16}, "Te1": {"Vzz_1e21_V_per_m2": -14.9, "asymmetry": 0.44}, "Te2": {"Vzz_1e21_V_per_m2": 16.5, "asymmetry": 0.04}}}, "ground_state": {"method": "r²SCAN+rVV10", "program": "dft", "energy_above_hull_meV_per_atom": 15, "magnetic_order": "none"}, "run_times": {"this_property": ["r²SCAN+rVV10 single point with electric field gradients (12 atoms, 120 k-points): 35 s on 4 vCPUs (AMD EPYC)."]}}